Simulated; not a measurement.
{"formula": "ZrTa5Nb6", "space_group": "Immm", "property": "plasma frequency and Fermi velocity", "method": {"name": "r²SCAN", "program": "The DFT code and BoltzTraP2 26.3.1", "known_error": "In our tests on 28 metals, its plasma frequencies missed the measured ones by 13% in the median and were mostly too high, most of all in the magnets Fe and FeSn, at 1.7 and 2.6 times the measured."}, "notes": ["BoltzTraP2 interpolated the bands from 2800 irreducible k-points. The sums over the Fermi surface are at 300 K, without spin–orbit coupling. The plasma frequency is Drude's, unscreened. All electrons are taken to have one mean free path λ, which isn't calculated. Correlations that make electrons heavier are left out."], "structure": {"cell": {"a": 4.708, "b": 6.67, "c": 14.054}, "sites": [["Zr", "2a", 0, 0, 0], ["Ta", "2d", 0.5, 0, 0.5], ["Ta", "4i", 0, 0, 0.3329], ["Ta", "4j", 0.5, 0, 0.1668], ["Nb", "4h", 0, 0.2393, 0.5], ["Nb", "8l", 0, 0.2542, 0.1705]], "relaxed_in": "r²SCAN", "starting_structure": "a calculated one from the Alexandria database"}, "values": {"plasma_frequency_eV": 6.53, "rms_fermi_velocity_1e5_m_per_s": 4.55, "resistivity_times_mean_free_path_1e-16_ohm_m2": 5.62, "lowest_plasma_frequency_eV": 5.66, "highest_plasma_frequency_eV": 7.33, "resistivity_times_mean_free_path_along_best_axis_1e-16_ohm_m2": 4.47, "resistivity_times_mean_free_path_along_worst_axis_1e-16_ohm_m2": 7.25}, "ground_state": {"method": "r²SCAN", "program": "dft", "energy_above_hull_meV_per_atom": 43, "magnetic_order": "none"}, "notes_on_the_results": {"notes": ["The plasma frequency is 7.33 eV along b, 6.50 along c and 5.66 along a, with a root mean square of 6.53. On their own k-mesh, these sums have 1.45 states per eV and atom at the Fermi level.", "The resistivity times λ is 4.47 × 10⁻¹⁶ Ω m² along b, 5.81 along c and 7.25 along a, with a harmonic mean of 5.62."]}, "run_times": {"this_property": ["r²SCAN single point with band energies, 12 runs (12 atoms, 192 k-points): from 10 s (bands at 65 k-points) to 38 s (bands at 933 k-points) on 16 vCPUs (AMD EPYC), summing to 5.4 min.", "BoltzTraP2, band interpolation and Boltzmann transport, 5 runs (12 atoms, 15 bands): from 5 s (65 irreducible k-points) to 44 s (2,800 irreducible k-points) on 4 vCPUs (Intel Xeon), summing to 82 s.", "Together these used 92 vCPU-minutes."]}}